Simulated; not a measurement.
{"material": "amorphous Si₄₂B₃₇Al₂₁ oxynitride with 47% N", "family": "silicate glasses and oxynitrides", "design": {"base": "Si", "second": "Al", "second_percent": 21, "third": "B", "third_percent": 37, "fourth": null, "fourth_percent": 0, "nitrogen": 47}, "nominal_atomic_percent": {"Al": 8.81, "B": 15.52, "N": 27.29, "O": 30.77, "Si": 17.61}, "method": "One cell of this glass, which learned potentials quenched from the melt and DFT then relaxed. One cell's values scatter about the glass's. Springs kept the hot anions from pairing. So fast a quench leaves more disorder than a real glass has, and the composition may really crystallise or unmix. VASP then calculated the cells in r²SCAN+rVV10 at one k-point, without spin. A cell counts as relaxed if no force is over 0.15 eV/Å. A learned potential proposes how the ions follow a strain or a field, and directions in which it slides are pinned. That can leave one cell's modulus a fifth too high. The moduli are Voigt's averages, an upper bound. Neighbours are counted within 1.32 times the cation's usual distance to its three nearest anions, and their means are over the cations. The mean bond length averages each kind of bond's median. The formation energy is from the elements' crystals and molecules, whose runs had their own cutoff and k-meshes, with no correction. The electrons' responses are plain r²SCAN's. The spectrum is of independent electrons on a finer mesh, with the empty bands raised by HSE06's shift. Tauc's line is fitted where α is 30,000 to 200,000 per cm, and no gap is given where it ends well below the cells' lowest transitions. The index is at 633 nm, from ε∞ in a finite field, with that spectrum's dispersion.", "check_against_measurements": {"summary": "Against measurements on dense films and bulk glasses of oxides and oxynitrides, this method's mean error, and its root-mean-square error in a change, were: density 1% low and 5% (45 cases); Young's modulus 18% low and 21% (29 cases); index 1% high and 3% (34 cases); dielectric constant κ 3% low and 37% (76 cases); Tauc gap 13% low and 23% (31 cases, and 1 with no value). Over amorphous materials of all sorts, they were 1% high and 2% for 50 bond lengths, and 1% high and 13% for 53 coordination numbers. No formation energy or thermal conductivity was compared.", "properties": {"density": {"bar": "met", "least_change_taken_as_resolved": "12%"}, "Young's modulus": {"bar": "missed, with an error in a change of 21% (23% among films), against a bar of 11% and 64% for predicting no change", "least_change_taken_as_resolved": "26%"}, "refractive index": {"bar": "missed, with an error in a change of 4.1% among films, against a bar of 3.5% and 19% for predicting no change", "least_change_taken_as_resolved": "7%"}, "dielectric constant κ": {"bar": "missed, with an error in a change of 37% (45% among films), against a bar of 15% and 90% for predicting no change", "least_change_taken_as_resolved": "57%"}, "Tauc gap": {"bar": "missed, with an error in a change of 23%, against a bar of 9% and 39% for predicting no change", "least_change_taken_as_resolved": "26%"}, "mean bond length": {"bar": "missed, with an error in a change of 2.7% among films, against a bar of 2% and 22% for predicting no change", "least_change_taken_as_resolved": "4%"}, "mean coordination number": {"bar": "missed, with an error in a change of 13% (15% among films), against a bar of 10% and 69% for predicting no change", "least_change_taken_as_resolved": "17%"}}}, "caution": "Some of these results are doubtful; see the notes after them.", "atoms_in_the_cell": {"Al": 8, "B": 15, "N": 27, "O": 30, "Si": 18}, "density_g_per_cm3": 2.556, "youngs_modulus_gpa": 131.147, "mean_coordination": 3.659, "mean_bond_length_angstrom": 1.64, "formation_energy_ev_per_atom": -1.937, "bulk_modulus_gpa": 69.769, "shear_modulus_gpa": 55.257, "failures": [], "structure_from_the_learned_potential": {"cubic_cell_side_angstrom": 10.446, "positions_angstrom": {"Al": [[8.33, 1.036, 3.124], [2.44, 0.723, 3.033], [4.379, 0.873, 10.284], [5.55, 5.138, 6.267], [3.886, 3.366, 1.844], [6.45, 7.768, 0.847], [7.537, 4.814, 2.028], [1.052, 1.338, 0.608]], "B": [[0.855, 9.12, 1.644], [2.417, 7.836, 2.711], [9.143, 3.039, 1.216], [1.065, 3.126, 2.432], [5.274, 4.164, 3.683], [1.795, 3.643, 7.067], [10.407, 9.399, 9.725], [9.338, 0.99, 9.182], [9.581, 10.05, 4.701], [8.636, 5.601, 6.665], [8.285, 3.137, 8.782], [10.441, 5.273, 6.869], [8.998, 5.024, 9.949], [7.252, 1.166, 8.034], [9.766, 7.079, 8.575]], "N": [[8.832, 9.132, 3.714], [3.455, 7.691, 3.728], [0.078, 2.68, 1.491], [8.156, 0.291, 8.696], [1.008, 8.193, 2.775], [4.95, 6.897, 6.208], [6.011, 9.555, 4.917], [7.047, 2.541, 8.437], [2.219, 0.143, 7.42], [9.607, 6.335, 9.808], [2.509, 8.435, 6.2], [6.107, 8.39, 2.535], [9.658, 6.407, 7.301], [6.53, 1.194, 3.316], [4.439, 1.768, 8.671], [9.809, 8.561, 8.644], [7.81, 8.376, 10.32], [5.89, 3.803, 2.424], [9.498, 4.633, 5.922], [8.108, 2.074, 1.608], [0.193, 8.653, 0.496], [3.21, 8.18, 1.492], [0.941, 4.113, 3.589], [2.354, 2.378, 2.177], [8.71, 4.323, 0.714], [4.09, 10.373, 2.912], [10.444, 0.37, 9.783]], "O": [[4.864, 3.906, 7.166], [3.822, 4.011, 3.657], [8.537, 4.543, 3.417], [9.4, 0.922, 4.47], [6.668, 0.746, 6.907], [4.575, 1.01, 5.421], [9.378, 2.364, 9.057], [8.987, 7.119, 1.992], [6.469, 5.962, 1.106], [1.306, 10.409, 1.801], [1.9, 0.423, 4.63], [2.568, 1.055, 10.037], [7.361, 7.381, 4.939], [8.517, 4.481, 8.773], [7.189, 8.367, 7.53], [4.942, 7.1, 10.221], [2.661, 5.773, 5.236], [5.933, 4.625, 4.697], [1.166, 4.835, 7.35], [10.438, 9.547, 5.641], [4.708, 9.516, 7.458], [5.537, 4.396, 9.56], [1.908, 2.803, 8.121], [10.121, 6.495, 4.261], [2.897, 8.355, 9.039], [2.274, 3.32, 5.831], [7.225, 5.805, 6.786], [5.056, 1.966, 1.038], [3.814, 4.889, 0.958], [4.795, 9.624, 10.406]], "Si": [[6.428, 2.233, 1.991], [1.587, 9.941, 5.877], [9.88, 7.715, 3.273], [2.754, 1.463, 8.388], [5.421, 3.144, 8.453], [5.45, 10.391, 6.323], [3.429, 7.227, 5.375], [7.086, 8.642, 3.947], [5.247, 0.418, 4.024], [9.86, 4.863, 4.24], [4.409, 8.713, 2.71], [3.123, 9.137, 7.618], [3.798, 8.334, 10.38], [5.119, 5.452, 0.236], [9.271, 7.608, 0.445], [6.59, 7.38, 6.379], [2.39, 4.33, 4.553], [8.125, 9.018, 8.736]]}}, "structure_relaxed_by_dft": {"cubic_cell_side_angstrom": 10.42, "positions_angstrom": {"Al": [[8.258, 1.476, 3.254], [2.437, 0.717, 3.018], [4.375, 0.838, 10.289], [5.508, 5.097, 6.277], [3.804, 3.396, 1.804], [6.417, 7.82, 0.788], [7.557, 4.868, 2.015], [1.053, 1.314, 0.633]], "B": [[0.859, 9.061, 1.652], [2.436, 7.794, 2.702], [9.088, 3.061, 1.155], [1.02, 3.091, 2.417], [5.244, 4.156, 3.653], [1.815, 3.635, 7.088], [10.407, 9.373, 9.696], [9.328, 0.994, 9.185], [9.54, 9.982, 4.656], [8.612, 5.55, 6.667], [8.27, 3.144, 8.75], [0.005, 5.245, 6.853], [9.006, 5.037, 9.889], [7.251, 1.167, 8.007], [9.78, 7.07, 8.517]], "N": [[8.856, 8.992, 3.763], [3.489, 7.669, 3.714], [0.024, 2.653, 1.49], [8.152, 0.298, 8.679], [1.02, 8.115, 2.772], [4.928, 6.862, 6.204], [6.041, 9.586, 4.864], [7.036, 2.543, 8.397], [2.223, 0.138, 7.402], [9.631, 6.328, 9.751], [2.499, 8.408, 6.17], [6.119, 8.427, 2.488], [9.639, 6.389, 7.25], [6.451, 1.425, 3.389], [4.45, 1.735, 8.676], [9.822, 8.553, 8.58], [7.814, 8.335, 10.24], [5.843, 3.909, 2.364], [9.47, 4.554, 5.942], [8.013, 2.139, 1.56], [0.2, 8.615, 0.494], [3.217, 8.171, 1.485], [0.922, 4.041, 3.603], [2.305, 2.356, 2.122], [8.704, 4.367, 0.686], [4.108, 10.384, 2.894], [0.015, 0.369, 9.767]], "O": [[4.786, 3.953, 7.262], [3.781, 3.967, 3.62], [8.508, 4.367, 3.419], [9.312, 0.89, 4.447], [6.677, 0.734, 6.88], [4.532, 0.988, 5.445], [9.354, 2.375, 9.081], [8.968, 7.047, 1.981], [6.467, 6.014, 1.115], [1.303, 10.357, 1.823], [1.891, 0.429, 4.608], [2.573, 0.99, 10.03], [7.262, 7.319, 4.867], [8.51, 4.487, 8.711], [7.209, 8.344, 7.452], [4.923, 7.059, 10.161], [2.646, 5.748, 5.19], [5.871, 4.503, 4.732], [1.184, 4.833, 7.348], [10.41, 9.544, 5.633], [4.712, 9.466, 7.435], [5.58, 4.325, 9.644], [1.922, 2.791, 8.144], [10.073, 6.381, 4.236], [2.886, 8.334, 9.01], [2.294, 3.304, 5.849], [7.197, 5.766, 6.767], [4.982, 1.994, 1.05], [3.742, 4.925, 0.933], [4.834, 9.563, 10.387]], "Si": [[6.351, 2.32, 1.957], [1.579, 9.922, 5.861], [9.868, 7.635, 3.282], [2.764, 1.44, 8.387], [5.411, 3.128, 8.481], [5.458, 10.352, 6.304], [3.426, 7.198, 5.356], [7.102, 8.631, 3.902], [5.238, 0.488, 4.027], [9.821, 4.762, 4.26], [4.426, 8.718, 2.703], [3.122, 9.101, 7.584], [3.789, 8.294, 10.345], [5.116, 5.437, 0.283], [9.262, 7.569, 0.437], [6.575, 7.331, 6.342], [2.374, 4.288, 4.547], [8.142, 8.998, 8.67]]}}, "notes_on_the_results": {"known_limit": "Over the 6 cells of amorphous Si₄₂B₃₇Al₂₁ oxynitride with 47% N, 6 of the 92 B atoms have only two neighbours. The learned potential's fast quench often leaves such atoms, so boron's coordination here, and the properties that depend on it, needn't be a real glass's."}, "run_times": ["melt and quench on the learned potential PET-MAD-S 1.6 (with VASP's single points, to correct its pressure), 6 runs (98 to 100 atoms): 7,083 to 8,853 s each on 4 vCPUs (AMD EPYC).", "r²SCAN+rVV10 relaxation in VASP, 6 runs (98 to 100 atoms): 275 to 620 s each on 16 vCPUs (AMD EPYC, Intel Xeon).", "r²SCAN response to a field in VASP, 4 runs (98 to 100 atoms): 802 to 1,336 s each on 16 vCPUs (AMD EPYC).", "r²SCAN+rVV10 force constants in VASP, 4 runs (98 to 100 atoms): 413 to 585 s each on 16 vCPUs (AMD EPYC).", "r²SCAN+rVV10 elastic constants in VASP, 6 runs (98 to 100 atoms): 488 to 1,111 s each on 16 vCPUs (AMD EPYC, Intel Xeon).", "HSE06 levels in VASP, 4 runs (98 to 100 atoms): 80 to 176 s each on 16 vCPUs (AMD EPYC, Intel Xeon).", "r²SCAN optical spectrum in VASP, 4 runs (98 to 100 atoms): 319 to 733 s each on 16 vCPUs (AMD EPYC, Intel Xeon)."]}